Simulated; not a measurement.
{"formula": "BiZnO3", "space_group": "P-1", "property": "electric field gradients and quadrupole couplings", "method": {"name": "r²SCAN", "program": "dft", "known_error": "In our tests on 74 crystals, 83 quadrupole couplings of various elements lay typically 10% from the measured ones, and within 25% four times in five, though small ones can be far off."}, "notes": ["The gradients are for atoms at rest. Vzz is the tensor's principal value of largest size. A coupling is the size of eQVzz/h, for the isotope's tabulated quadrupole moment Q (Stone, IAEA, INDC(NDS)-0833, 2021, and for Bi arXiv:2503.19488). A site's number counts its element's sites in the structure's order. The gradients are calculated with harder PAW data than usual, which can change the gradients at elements other than Bi by about a tenth.", "Spin–orbit coupling is left out, which can move the gradients at and beside Bi. In our tests it moved some heavy elements' by next to nothing, and Bi's in Bi₂Se₃ by over half.", "The remaining notes are on the crystal's structure and ground state.", "The gap of an oxide of Zn, Cd, In or tetravalent Sn in r²SCAN is often half the real one."], "caution": "Some of these results are doubtful; see the notes after them.", "values": {"sites": {"Bi1": {"Vzz_1e21_V_per_m2": 26.4, "asymmetry": 0.39, "Vzz_axis": "at 81° to its shortest bond (to O)", "isotope": "209Bi", "quadrupole_coupling_size_MHz": 269, "highest_NQR_line_MHz": 44.3}, "Bi2": {"Vzz_1e21_V_per_m2": -36.8, "asymmetry": 0.42, "Vzz_axis": "at 25° to its shortest bond (to O)", "isotope": "209Bi", "quadrupole_coupling_size_MHz": 376, "highest_NQR_line_MHz": 61.7}, "Zn1": {"Vzz_1e21_V_per_m2": 8.88, "asymmetry": 0.38, "isotope": "67Zn", "quadrupole_coupling_size_MHz": 26.2, "highest_NQR_line_MHz": 7.65}, "Zn2": {"Vzz_1e21_V_per_m2": 11.2, "asymmetry": 0.27, "isotope": "67Zn", "quadrupole_coupling_size_MHz": 33.0, "highest_NQR_line_MHz": 9.76}, "Zn3": {"Vzz_1e21_V_per_m2": 7.89, "asymmetry": 0.67, "isotope": "67Zn", "quadrupole_coupling_size_MHz": 23.3, "highest_NQR_line_MHz": 6.5}, "Zn4": {"Vzz_1e21_V_per_m2": 6.18, "asymmetry": 0.84, "isotope": "67Zn", "quadrupole_coupling_size_MHz": 18.2, "highest_NQR_line_MHz": 4.95}, "O1": {"Vzz_1e21_V_per_m2": 7.44, "asymmetry": 0.45, "isotope": "17O", "quadrupole_coupling_size_MHz": 4.61, "highest_NQR_line_MHz": 1.33}, "O2": {"Vzz_1e21_V_per_m2": 4.62, "asymmetry": 0.23, "isotope": "17O", "quadrupole_coupling_size_MHz": 2.86, "highest_NQR_line_MHz": 0.848}, "O3": {"Vzz_1e21_V_per_m2": 11.8, "asymmetry": 0.21, "isotope": "17O", "quadrupole_coupling_size_MHz": 7.32, "highest_NQR_line_MHz": 2.18}, "O4": {"Vzz_1e21_V_per_m2": 8.61, "asymmetry": 0.54, "isotope": "17O", "quadrupole_coupling_size_MHz": 5.33, "highest_NQR_line_MHz": 1.52}, "O5": {"Vzz_1e21_V_per_m2": 12.4, "asymmetry": 0.35, "isotope": "17O", "quadrupole_coupling_size_MHz": 7.67, "highest_NQR_line_MHz": 2.25}, "O6": {"Vzz_1e21_V_per_m2": -3.05, "asymmetry": 0.47, "isotope": "17O", "quadrupole_coupling_size_MHz": 1.89, "highest_NQR_line_MHz": 0.545}}}, "structure": {"cell": {"a": 5.495, "b": 5.685, "c": 7.997, "alpha": 91.88, "beta": 90.45, "gamma": 93.77}, "sites": [["Bi", "2i", 0.0096, 0.4442, 0.2133], ["Bi", "2i", 0.4919, 0.9465, 0.2765], ["Zn", "1a", 0, 0, 0], ["Zn", "1b", 0, 0, 0.5], ["Zn", "1e", 0.5, 0.5, 0], ["Zn", "1h", 0.5, 0.5, 0.5], ["O", "2i", 0.1114, 0.9082, 0.7275], ["O", "2i", 0.1657, 0.6957, 0.0391], ["O", "2i", 0.1938, 0.6559, 0.3975], ["O", "2i", 0.2814, 0.2384, 0.0989], ["O", "2i", 0.3395, 0.4503, 0.7558], ["O", "2i", 0.3434, 0.1665, 0.4741]], "relaxed_in": "r²SCAN", "starting_structure": "a calculated one from the Alexandria database"}, "ground_state": {"method": "r²SCAN", "program": "dft", "energy_above_hull_meV_per_atom": 70, "magnetic_order": "none"}, "notes_on_the_results": {"notes": ["By Löwdin's projections, Bi1's p orbital along the axis of Vzz holds 0.56 electrons, and the two across it 0.58 each on average; Bi2's p orbital along the axis of Vzz holds 0.62 electrons, and the two across it 0.53 each on average. These counts move charge from anions to cations, so they compare only between sites with like neighbours, and to about 0.03 electron. In our tests an imbalance of under 0.2 electron followed the gradient poorly.", "Where the asymmetry is near 1, Vzz's sign and axis say little."]}, "run_times": {"this_property": ["r²SCAN single point with electric field gradients (20 atoms, 150 k-points, 800 eV cutoff): 33 s on 16 vCPUs (AMD EPYC).", "r²SCAN single point (20 atoms, 150 k-points): 24 s on 16 vCPUs (AMD EPYC).", "Together these used 15 vCPU-minutes."]}}